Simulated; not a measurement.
{"formula": "ZrTi", "space_group": "Pmc2_1", "property": "magnetic ground state among collinear orders", "method": {"name": "r²SCAN", "program": "dft", "known_error": "On metals with no moment on V to Ni or in an f shell in our tests, it told rightly whether a magnet has a net moment or is an antiferromagnet in 4 of 7, gave moments to 7 of 18 that have no magnetic order, and made weak magnets' moments several times too large. Its competing phases and elements may have used any of our builds. Put on one zero, their energies agreed within 0.13 meV per atom in nine of ten, but about one magnetic run in fifty ended in another state."}, "caution": "Some of these results are doubtful; see the notes after them.", "structure": {"cell": {"a": 4.827, "b": 9.517, "c": 5.325}, "sites": [["Zr", "2a", 0, 0.0825, 0], ["Zr", "2a", 0, 0.4057, 0.0365], ["Zr", "2b", 0.5, 0.3978, 0.6583], ["Ti", "2a", 0, 0.238, 0.5026], ["Ti", "2b", 0.5, 0.083, 0.6571], ["Ti", "2b", 0.5, 0.2353, 0.1855]], "relaxed_in": "r²SCAN", "starting_structure": "a calculated one from the Open Quantum Materials Database"}, "values": {"magnetic_order": "none", "kind_of_order_is_decided_in_this_method": true, "net_moment_μB_per_formula_unit": 0.0}, "ground_state": {"method": "r²SCAN", "program": "dft", "energy_above_hull_meV_per_atom": 51}, "notes_on_the_results": {"notes": ["Another structure of this formula, one from OQMD in space group Amm2, lies 6 meV per atom below the crystal.", "No lower state came from starting with parallel or opposed spins."]}}